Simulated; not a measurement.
{"formula": "SrFe4Sb12", "space_group": "Im-3", "property": "magnetic moments under pressure", "method": {"name": "r²SCAN, from cells of slightly less and more volume with the shape and atoms relaxed, at 0 K", "program": "dft", "known_error": "In our tests of r²SCAN on three strongly magnetic metals, the net moment's fall with pressure was within 12% of the measured one in two of them, but three times too small in YFe₂, and in 29 crystals whose d ln m/d ln V was 1 or more, another meta-GGA found no magnetic order in half, and typically differed by a factor of two in the rest."}, "notes": ["The values leave out spin–orbit coupling.", "The remaining notes are on the crystal's structure and ground state.", "r²SCAN puts the magnetic metals Cr, Fe and Co too low in energy beside many of their compounds, so one that has been made can seem unstable, most of all where that element is among its competing phases.", "r²SCAN can give a metal moments that are too large, or that the real one lacks, and can choose the wrong order."], "caution": "Some of these results are doubtful; see the notes after them.", "structure": {"cell": {"a": 9.224}, "sites": [["Sr", "2a", 0, 0, 0], ["Fe", "8c", 0.25, 0.25, 0.25], ["Sb", "24g", 0, 0.1606, 0.3381]], "relaxed_in": "r²SCAN", "starting_structure": "a calculated one from the Materials Project"}, "values": {"log_moment_slope_with_log_volume": 4.03, "hydrostatic_bulk_modulus_GPa": 71.6}, "measured": ["The measured bulk modulus is 91 ± 6 GPa, at room temperature, by x-ray diffraction under pressure, on a powder (de Abrantes et al., arXiv:2203.14821, 2022).", "A bulk modulus that is fitted to volumes under pressure depends on how fast the fit lets it rise with pressure, and can be off by several per cent. At room temperature it also tends to lie below its value at 0 K.", "Measured: bulk modulus 91 GPa (filled skutterudite, 300 K, high-pressure synchrotron powder XRD)."], "ground_state": {"method": "r²SCAN", "program": "dft", "energy_above_hull_meV_per_atom": 41, "magnetic_order": "antiferromagnetic"}, "notes_on_the_results": {"notes": ["With 2% less and more volume (steps of 0.02 in ln V), and the shape and atoms relaxed, in the same magnetic order, the pressure changes by +1.53 and −1.34 GPa, which is a bulk modulus of 71.6 GPa.", "The integral of the spin density's size, which is 0.43 μB per atom, changes by −7.77% when squeezed and by +8.33% when stretched, so d ln m/d ln V is 4.03.", "Its elastic constants give a hydrostatic bulk modulus of 62.8 GPa instead, so the modulus and any slopes are rough."]}, "run_times": {"this_property": ["r²SCAN relaxation in a fixed cell, 3 runs (34 atoms, 128 k-points, spin-polarised, 3 steps): 55 to 77 s each on 16 vCPUs (AMD EPYC), summing to 3.4 min."]}}